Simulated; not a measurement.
{"series": "Na in the voids of amorphous conductors", "what_changes": "the host", "about": "These values are gathered from the members' own records, and the series may have further members that aren't given here. A pair of members is compared in the methods that have both. The methods disagree on it if two put it in opposite orders, each by more than any stated margin, and it's otherwise too close to tell if one is within that margin. Signs are counted likewise. A percentage is null where the mean size is within the margin. Agreement between methods doesn't show that they're right.", "quantities": [{"quantity": "the mean solution energy of an extra atom that was put into a void, against its element, in eV", "methods_and_checks": [{"for": ["amorphous Co₂₀Fe₆₀B₂₀", "amorphous Co₆₉W₁₄P₁₇", "amorphous Ni₈₀P₂₀", "amorphous Pd₈₀Si₂₀", "amorphous Ru₇₂B₂₈", "amorphous Ru₈₀P₂₀"], "about": "Plane-wave PAW DFT, on paths that a learned potential proposed, in cells of 100 to 120 atoms that learned potentials quenched. The other methods are single points on them, and PBEsol's and RPBE's are scaled to their own volumes. This missed its check. In 16 scored cases in Pd–Cu–Si and Fe–Ni–B glasses, the main method's mean barrier was on average 58% from the measured activation energy of diffusion (as tabulated by Faupel et al., Rev. Mod. Phys., 2003), and too low in all, where our mark was 25%. So these single hops' barriers and rates shouldn't be taken for those of long-range diffusion. Changes between guests in one glass were off by a mean of 0.84 eV, or 95% of their measured size, and 29 of the 45 over 0.3 eV had the right sign. No solution energy was checked. Sites differ, so in nitrides and carbides a case's mean solution energy has a standard error of about 0.24 eV (34% of its typical size), and its mean barrier one of 0.23 eV (18%). In other hosts those are 0.16 eV (26%) and 0.18 eV (16%)."}, {"for": ["amorphous Co₅₀Ta₅₀", "amorphous Co₅₀Ti₅₀", "amorphous Co₅₀Zr₅₀", "amorphous Co₅₅W₄₅", "amorphous Cu₅₀Ta₅₀", "amorphous Cu₅₀Zr₅₀", "amorphous Ir₄₅Ta₅₅", "amorphous Ni₅₀Ta₅₀", "amorphous Ni₅₀Zr₅₀", "amorphous Ni₅₅W₄₅", "amorphous Ni₆₀Nb₄₀", "amorphous Ru₅₀Ta₅₀", "amorphous Ru₅₀Ti₅₀", "amorphous Ru₅₀Zr₅₀", "amorphous Ru₇₀Ta₃₀", "amorphous Ti₆₀Ni₄₀"], "about": "Plane-wave PAW DFT, on paths that a learned potential proposed, in cells of 100 to 120 atoms that learned potentials quenched. The other methods are single points on them, and PBEsol's and RPBE's are scaled to their own volumes. This missed its check. In 16 scored cases in glasses of metals alone, the main method's mean barrier was on average 48% from the measured activation energy of diffusion (Hahn et al., 1987; Dörner and Mehrer, 1991; Sharma et al., 1994; Faupel et al., 2003; Rigoni et al., 2024), and too low in all, where our mark was 20%. So these single hops' barriers and rates shouldn't be taken for those of long-range diffusion. Changes between guests in one glass were off by a mean of 0.18 eV, or 65% of their measured size, and 8 of the 8 over 0.3 eV had the right sign. Ag's mean barrier in CuZr was 32% over a doubtful measurement that we had set aside beforehand. No solution energy was checked. Sites differ, so in nitrides and carbides a case's mean solution energy has a standard error of about 0.24 eV (34% of its typical size), and its mean barrier one of 0.23 eV (18%). In other hosts those are 0.16 eV (26%) and 0.18 eV (16%)."}, {"for": ["amorphous Hf₄₁Si₁₁N₄₈", "amorphous MoN", "amorphous Mo₂C", "amorphous Mo₃₆Si₁₈N₄₆", "amorphous NbN", "amorphous Ru₃₇Ta₃₇N₂₆", "amorphous Ru₄₆W₂₈N₂₆", "amorphous TaC", "amorphous TaN", "amorphous Ta₂N", "amorphous Ta₃₆Si₁₄N₅₀", "amorphous Ta₃₉Al₁₄N₄₇", "amorphous Ta₄N", "amorphous Ta₄N₅", "amorphous Ta₅₀C₂₅N₂₅", "amorphous Ta₅₀N₃₂O₁₈", "amorphous Ta₅₀Si₂₀N₃₀", "amorphous Ta₇₅Si₂₅", "amorphous TiB₂", "amorphous TiN", "amorphous TiSi", "amorphous Ti₃₅Al₁₅N₅₀", "amorphous Ti₃₅Si₂₂N₄₃", "amorphous Ti₃₇Al₂₇C₃₆", "amorphous Ti₃₈B₂₅N₃₇", "amorphous Ti₄₂C₁₇N₄₁", "amorphous Ti₄₂Si₈N₅₀", "amorphous Ti₄₇N₃₃O₂₀", "amorphous VN", "amorphous WN", "amorphous WSi₂", "amorphous W₂C", "amorphous W₂N", "amorphous W₃₆Si₁₄N₅₀", "amorphous W₃₉Si₂₃N₃₈", "amorphous W₄N", "amorphous W₅₀Si₂₀N₃₀", "amorphous W₆₄B₂₀N₁₆", "amorphous ZrB₂", "amorphous Zr₄₁Si₁₁N₄₈"], "about": "Plane-wave PAW DFT, on paths that a learned potential proposed, in cells of 100 to 120 atoms that learned potentials quenched. The other methods are single points on them, and PBEsol's and RPBE's are scaled to their own volumes. This missed its check. It rests on three loose measurements of Cu's activation energy, with a mark of 25% on average. The last probably includes the energy of solution, and our mean top over the element is 58% under it. We found no value that we could use for amorphous Ta–N, Ta–Si–N, Ti–Si–N, W–N or a carbide. In 32 scored cases in metallic glasses the same barrier was on average 53% off, and too low in all. So these single hops' barriers and rates shouldn't be taken for those of long-range diffusion. No solution energy was checked. Sites differ, so in nitrides and carbides a case's mean solution energy has a standard error of about 0.24 eV (34% of its typical size), and its mean barrier one of 0.23 eV (18%). In other hosts those are 0.16 eV (26%) and 0.18 eV (16%)."}], "members": [{"member": "amorphous Co₂₀Fe₆₀B₂₀"}, {"member": "amorphous Co₅₀Ta₅₀"}, {"member": "amorphous Co₅₀Ti₅₀"}, {"member": "amorphous Co₅₀Zr₅₀"}, {"member": "amorphous Co₅₅W₄₅"}, {"member": "amorphous Co₆₉W₁₄P₁₇"}, {"member": "amorphous Cu₅₀Ta₅₀", "note": "In 5 of 6 places it took a host atom's site. Its record has doubts on 1 of 6 places.", "r²SCAN": 2.41, "PBEsol": 2.51, "RPBE": 2.4}, {"member": "amorphous Cu₅₀Zr₅₀", "note": "In 3 of 6 places it took a host atom's site.", "r²SCAN": 1.9, "PBEsol": 2.0, "RPBE": 1.88}, {"member": "amorphous Hf₄₁Si₁₁N₄₈", "note": "Its record has doubts on 2 of 6 places.", "PBEsol": 0.37, "RPBE": 0.75}, {"member": "amorphous Ir₄₅Ta₅₅", "note": "In 3 of 6 places it took a host atom's site.", "r²SCAN": 2.61, "PBEsol": 2.6, "RPBE": 2.68}, {"member": "amorphous MoN", "note": "In 1 of 6 places it took a host atom's site. Its record has doubts on 1 of 6 places."}, {"member": "amorphous Mo₂C", "note": "In 1 of 6 places it took a host atom's site. Its record has doubts on 2 of 6 places.", "PBEsol": 3.01, "RPBE": 3.0}, {"member": "amorphous Mo₃₆Si₁₈N₄₆"}, {"member": "amorphous NbN", "note": "Its record has doubts on 3 of 6 places.", "PBEsol": 1.02, "RPBE": 1.26}, {"member": "amorphous Ni₅₀Ta₅₀", "note": "In 5 of 6 places it took a host atom's site.", "r²SCAN": 3.26, "PBEsol": 3.34, "RPBE": 3.24}, {"member": "amorphous Ni₅₀Zr₅₀", "note": "In 4 of 6 places it took a host atom's site.", "PBEsol": 2.22, "RPBE": 2.1}, {"member": "amorphous Ni₅₅W₄₅", "note": "In 6 of 6 places it took a host atom's site.", "r²SCAN": 2.74, "PBEsol": 2.85, "RPBE": 2.79}, {"member": "amorphous Ni₆₀Nb₄₀", "note": "In 5 of 6 places it took a host atom's site.", "r²SCAN": 2.65, "PBEsol": 2.75, "RPBE": 2.57}, {"member": "amorphous Ni₈₀P₂₀"}, {"member": "amorphous Pd₈₀Si₂₀", "note": "In 3 of 6 places it took a host atom's site.", "PBEsol": 0.79, "RPBE": 0.55}, {"member": "amorphous Ru₃₇Ta₃₇N₂₆", "note": "In 1 of 6 places it took a host atom's site.", "PBEsol": 1.48, "RPBE": 1.61}, {"member": "amorphous Ru₄₆W₂₈N₂₆", "note": "Its record has doubts on 2 of 6 places.", "PBEsol": 0.69, "RPBE": 0.82}, {"member": "amorphous Ru₅₀Ta₅₀", "note": "In 2 of 6 places it took a host atom's site.", "r²SCAN": 2.75, "PBEsol": 2.84, "RPBE": 2.8}, {"member": "amorphous Ru₅₀Ti₅₀", "note": "5 of 6 places gave a value. In 2 of 6 places it took a host atom's site.", "r²SCAN": 2.68, "PBEsol": 2.67, "RPBE": 2.67}, {"member": "amorphous Ru₅₀Zr₅₀", "note": "In 3 of 6 places it took a host atom's site.", "r²SCAN": 1.93, "PBEsol": 1.97, "RPBE": 1.94}, {"member": "amorphous Ru₇₀Ta₃₀", "note": "In 2 of 6 places it took a host atom's site. Its record has doubts on 2 of 6 places.", "r²SCAN": 2.68, "PBEsol": 2.75, "RPBE": 2.73}, {"member": "amorphous Ru₇₂B₂₈", "note": "In 1 of 6 places it took a host atom's site. Its record has doubts on 1 of 6 places.", "r²SCAN": 2.62, "PBEsol": 2.98, "RPBE": 2.79}, {"member": "amorphous Ru₈₀P₂₀", "note": "In 3 of 6 places it took a host atom's site. Its record has doubts on 1 of 6 places.", "r²SCAN": 1.91, "PBEsol": 2.1, "RPBE": 2.02}, {"member": "amorphous TaC", "note": "Its record has doubts on 2 of 6 places.", "PBEsol": 0.52, "RPBE": 0.91}, {"member": "amorphous TaN", "note": "Its record has doubts on 2 of 6 places.", "PBEsol": 0.7}, {"member": "amorphous Ta₂N", "note": "In 2 of 6 places it took a host atom's site. Its record has doubts on 2 of 6 places.", "r²SCAN": 1.62, "PBEsol": 1.8}, {"member": "amorphous Ta₃₆Si₁₄N₅₀", "note": "Its record has doubts on 3 of 6 places.", "PBEsol": -0.2, "RPBE": 0.18}, {"member": "amorphous Ta₃₉Al₁₄N₄₇", "note": "Its record has doubts on 1 of 6 places.", "r²SCAN": 0.93, "PBEsol": 0.87, "RPBE": 1.25}, {"member": "amorphous Ta₄N", "note": "In 1 of 6 places it took a host atom's site.", "r²SCAN": 2.49, "RPBE": 2.62}, {"member": "amorphous Ta₄N₅", "note": "Its record has doubts on 2 of 6 places.", "PBEsol": 0.14}, {"member": "amorphous Ta₅₀C₂₅N₂₅", "note": "Its record has doubts on 3 of 6 places.", "PBEsol": 1.3, "RPBE": 1.56}, {"member": "amorphous Ta₅₀N₃₂O₁₈", "note": "Its record has doubts on 3 of 6 places.", "r²SCAN": -0.97, "PBEsol": -0.84}, {"member": "amorphous Ta₅₀Si₂₀N₃₀"}, {"member": "amorphous Ta₇₅Si₂₅", "note": "In 4 of 6 places it took a host atom's site.", "r²SCAN": 4.15, "PBEsol": 4.15, "RPBE": 4.11}, {"member": "amorphous TiB₂", "note": "In 1 of 6 places it took a host atom's site. Its record has doubts on 3 of 6 places.", "PBEsol": 1.25}, {"member": "amorphous TiN", "note": "Its record has doubts on 3 of 4 places.", "r²SCAN": 1.06, "PBEsol": 0.98, "RPBE": 1.25}, {"member": "amorphous TiSi", "note": "In 3 of 6 places it took a host atom's site.", "r²SCAN": 1.78, "PBEsol": 2.01, "RPBE": 1.91}, {"member": "amorphous Ti₃₅Al₁₅N₅₀", "note": "In 1 of 6 places it took a host atom's site. Its record has doubts on 1 of 6 places.", "PBEsol": 0.37}, {"member": "amorphous Ti₃₅Si₂₂N₄₃"}, {"member": "amorphous Ti₃₇Al₂₇C₃₆", "note": "In 4 of 6 places it took a host atom's site. Its record has doubts on 1 of 6 places.", "r²SCAN": 1.62, "PBEsol": 1.68}, {"member": "amorphous Ti₃₈B₂₅N₃₇", "note": "Its record has doubts on 2 of 6 places.", "PBEsol": 0.51, "RPBE": 0.65}, {"member": "amorphous Ti₄₂C₁₇N₄₁", "r²SCAN": -0.23, "PBEsol": -0.25}, {"member": "amorphous Ti₄₂Si₈N₅₀", "note": "Its record has doubts on 1 of 6 places.", "PBEsol": -0.35, "RPBE": 0.04}, {"member": "amorphous Ti₄₇N₃₃O₂₀", "note": "Its record has doubts on 1 of 6 places.", "RPBE": 0.82}, {"member": "amorphous Ti₆₀Ni₄₀"}, {"member": "amorphous VN"}, {"member": "amorphous WN", "note": "Its record has doubts on 1 of 6 places.", "RPBE": 0.09}, {"member": "amorphous WSi₂", "note": "In 3 of 6 places it took a host atom's site. Its record has doubts on 2 of 6 places.", "PBEsol": 0.95, "RPBE": 1.01}, {"member": "amorphous W₂C", "note": "In 2 of 6 places it took a host atom's site. Its record has doubts on 2 of 6 places.", "r²SCAN": 2.39, "PBEsol": 2.57, "RPBE": 2.68}, {"member": "amorphous W₂N", "note": "Its record has doubts on 2 of 6 places.", "PBEsol": 0.6}, {"member": "amorphous W₃₆Si₁₄N₅₀", "note": "Its record has doubts on 2 of 6 places.", "r²SCAN": -1.15, "PBEsol": -1.0, "RPBE": -0.67}, {"member": "amorphous W₃₉Si₂₃N₃₈", "note": "Its record has doubts on 1 of 6 places.", "RPBE": -0.07}, {"member": "amorphous W₄N", "note": "Its record has doubts on 1 of 6 places.", "r²SCAN": 2.63, "PBEsol": 2.68, "RPBE": 2.82}, {"member": "amorphous W₅₀Si₂₀N₃₀", "note": "In 1 of 6 places it took a host atom's site. Its record has doubts on 1 of 6 places.", "r²SCAN": 0.42, "PBEsol": 0.54, "RPBE": 0.74}, {"member": "amorphous W₆₄B₂₀N₁₆", "PBEsol": 2.67, "RPBE": 2.79}, {"member": "amorphous ZrB₂", "note": "In 2 of 6 places it took a host atom's site.", "PBEsol": 2.25, "RPBE": 2.27}, {"member": "amorphous Zr₄₁Si₁₁N₄₈", "note": "Its record has doubts on 1 of 6 places.", "PBEsol": 0.19, "RPBE": 0.54}]}, {"quantity": "the mean barrier of the lowest single hop that was found from where it came to rest, in eV", "methods_and_checks": [{"for": ["amorphous Co₂₀Fe₆₀B₂₀", "amorphous Co₆₉W₁₄P₁₇", "amorphous Ni₈₀P₂₀", "amorphous Pd₈₀Si₂₀", "amorphous Ru₇₂B₂₈", "amorphous Ru₈₀P₂₀"], "about": "Plane-wave PAW DFT, on paths that a learned potential proposed, in cells of 100 to 120 atoms that learned potentials quenched. The other methods are single points on them, and PBEsol's and RPBE's are scaled to their own volumes. This missed its check. In 16 scored cases in Pd–Cu–Si and Fe–Ni–B glasses, the main method's mean barrier was on average 58% from the measured activation energy of diffusion (as tabulated by Faupel et al., Rev. Mod. Phys., 2003), and too low in all, where our mark was 25%. So these single hops' barriers and rates shouldn't be taken for those of long-range diffusion. Changes between guests in one glass were off by a mean of 0.84 eV, or 95% of their measured size, and 29 of the 45 over 0.3 eV had the right sign. No solution energy was checked. Sites differ, so in nitrides and carbides a case's mean solution energy has a standard error of about 0.24 eV (34% of its typical size), and its mean barrier one of 0.23 eV (18%). In other hosts those are 0.16 eV (26%) and 0.18 eV (16%)."}, {"for": ["amorphous Co₅₀Ta₅₀", "amorphous Co₅₀Ti₅₀", "amorphous Co₅₀Zr₅₀", "amorphous Co₅₅W₄₅", "amorphous Cu₅₀Ta₅₀", "amorphous Cu₅₀Zr₅₀", "amorphous Ir₄₅Ta₅₅", "amorphous Ni₅₀Ta₅₀", "amorphous Ni₅₀Zr₅₀", "amorphous Ni₅₅W₄₅", "amorphous Ni₆₀Nb₄₀", "amorphous Ru₅₀Ta₅₀", "amorphous Ru₅₀Ti₅₀", "amorphous Ru₅₀Zr₅₀", "amorphous Ru₇₀Ta₃₀", "amorphous Ti₆₀Ni₄₀"], "about": "Plane-wave PAW DFT, on paths that a learned potential proposed, in cells of 100 to 120 atoms that learned potentials quenched. The other methods are single points on them, and PBEsol's and RPBE's are scaled to their own volumes. This missed its check. In 16 scored cases in glasses of metals alone, the main method's mean barrier was on average 48% from the measured activation energy of diffusion (Hahn et al., 1987; Dörner and Mehrer, 1991; Sharma et al., 1994; Faupel et al., 2003; Rigoni et al., 2024), and too low in all, where our mark was 20%. So these single hops' barriers and rates shouldn't be taken for those of long-range diffusion. Changes between guests in one glass were off by a mean of 0.18 eV, or 65% of their measured size, and 8 of the 8 over 0.3 eV had the right sign. Ag's mean barrier in CuZr was 32% over a doubtful measurement that we had set aside beforehand. No solution energy was checked. Sites differ, so in nitrides and carbides a case's mean solution energy has a standard error of about 0.24 eV (34% of its typical size), and its mean barrier one of 0.23 eV (18%). In other hosts those are 0.16 eV (26%) and 0.18 eV (16%)."}, {"for": ["amorphous Hf₄₁Si₁₁N₄₈", "amorphous MoN", "amorphous Mo₂C", "amorphous Mo₃₆Si₁₈N₄₆", "amorphous NbN", "amorphous Ru₃₇Ta₃₇N₂₆", "amorphous Ru₄₆W₂₈N₂₆", "amorphous TaC", "amorphous TaN", "amorphous Ta₂N", "amorphous Ta₃₆Si₁₄N₅₀", "amorphous Ta₃₉Al₁₄N₄₇", "amorphous Ta₄N", "amorphous Ta₄N₅", "amorphous Ta₅₀C₂₅N₂₅", "amorphous Ta₅₀N₃₂O₁₈", "amorphous Ta₅₀Si₂₀N₃₀", "amorphous Ta₇₅Si₂₅", "amorphous TiB₂", "amorphous TiN", "amorphous TiSi", "amorphous Ti₃₅Al₁₅N₅₀", "amorphous Ti₃₅Si₂₂N₄₃", "amorphous Ti₃₇Al₂₇C₃₆", "amorphous Ti₃₈B₂₅N₃₇", "amorphous Ti₄₂C₁₇N₄₁", "amorphous Ti₄₂Si₈N₅₀", "amorphous Ti₄₇N₃₃O₂₀", "amorphous VN", "amorphous WN", "amorphous WSi₂", "amorphous W₂C", "amorphous W₂N", "amorphous W₃₆Si₁₄N₅₀", "amorphous W₃₉Si₂₃N₃₈", "amorphous W₄N", "amorphous W₅₀Si₂₀N₃₀", "amorphous W₆₄B₂₀N₁₆", "amorphous ZrB₂", "amorphous Zr₄₁Si₁₁N₄₈"], "about": "Plane-wave PAW DFT, on paths that a learned potential proposed, in cells of 100 to 120 atoms that learned potentials quenched. The other methods are single points on them, and PBEsol's and RPBE's are scaled to their own volumes. This missed its check. It rests on three loose measurements of Cu's activation energy, with a mark of 25% on average. The last probably includes the energy of solution, and our mean top over the element is 58% under it. We found no value that we could use for amorphous Ta–N, Ta–Si–N, Ti–Si–N, W–N or a carbide. In 32 scored cases in metallic glasses the same barrier was on average 53% off, and too low in all. So these single hops' barriers and rates shouldn't be taken for those of long-range diffusion. No solution energy was checked. Sites differ, so in nitrides and carbides a case's mean solution energy has a standard error of about 0.24 eV (34% of its typical size), and its mean barrier one of 0.23 eV (18%). In other hosts those are 0.16 eV (26%) and 0.18 eV (16%)."}], "members": [{"member": "amorphous Co₂₀Fe₆₀B₂₀"}, {"member": "amorphous Co₅₀Ta₅₀"}, {"member": "amorphous Co₅₀Ti₅₀"}, {"member": "amorphous Co₅₀Zr₅₀"}, {"member": "amorphous Co₅₅W₄₅"}, {"member": "amorphous Co₆₉W₁₄P₁₇"}, {"member": "amorphous Cu₅₀Ta₅₀", "note": "In 5 of 6 places it took a host atom's site. Its record has doubts on 1 of 6 places.", "r²SCAN": 1.18, "PBEsol": 1.16}, {"member": "amorphous Cu₅₀Zr₅₀", "note": "In 3 of 6 places it took a host atom's site.", "r²SCAN": 1.11, "PBEsol": 1.09, "RPBE": 1.0}, {"member": "amorphous Hf₄₁Si₁₁N₄₈", "note": "Its record has doubts on 2 of 6 places.", "r²SCAN": 1.13, "PBEsol": 0.97}, {"member": "amorphous Ir₄₅Ta₅₅", "note": "In 3 of 6 places it took a host atom's site.", "r²SCAN": 1.55}, {"member": "amorphous MoN", "note": "In 1 of 6 places it took a host atom's site. Its record has doubts on 1 of 6 places.", "RPBE": 1.1}, {"member": "amorphous Mo₂C", "note": "In 1 of 6 places it took a host atom's site. Its record has doubts on 2 of 6 places.", "r²SCAN": 2.11, "PBEsol": 2.06, "RPBE": 2.02}, {"member": "amorphous Mo₃₆Si₁₈N₄₆"}, {"member": "amorphous NbN", "note": "Its record has doubts on 3 of 6 places.", "r²SCAN": 1.76, "PBEsol": 1.86, "RPBE": 1.6}, {"member": "amorphous Ni₅₀Ta₅₀", "note": "In 5 of 6 places it took a host atom's site.", "r²SCAN": 1.65, "PBEsol": 1.65, "RPBE": 1.47}, {"member": "amorphous Ni₅₀Zr₅₀", "note": "In 4 of 6 places it took a host atom's site.", "r²SCAN": 0.98, "PBEsol": 1.0, "RPBE": 0.92}, {"member": "amorphous Ni₅₅W₄₅", "note": "In 6 of 6 places it took a host atom's site.", "r²SCAN": 1.86, "PBEsol": 1.9, "RPBE": 1.67}, {"member": "amorphous Ni₆₀Nb₄₀", "note": "In 5 of 6 places it took a host atom's site.", "r²SCAN": 2.06, "RPBE": 1.96}, {"member": "amorphous Ni₈₀P₂₀"}, {"member": "amorphous Pd₈₀Si₂₀", "note": "In 3 of 6 places it took a host atom's site.", "r²SCAN": 0.94, "PBEsol": 0.96, "RPBE": 0.86}, {"member": "amorphous Ru₃₇Ta₃₇N₂₆", "note": "In 1 of 6 places it took a host atom's site.", "r²SCAN": 2.03, "PBEsol": 2.0, "RPBE": 1.71}, {"member": "amorphous Ru₄₆W₂₈N₂₆", "note": "Its record has doubts on 2 of 6 places.", "r²SCAN": 1.56, "PBEsol": 1.48, "RPBE": 1.41}, {"member": "amorphous Ru₅₀Ta₅₀", "note": "In 2 of 6 places it took a host atom's site.", "r²SCAN": 1.64, "PBEsol": 1.66, "RPBE": 1.55}, {"member": "amorphous Ru₅₀Ti₅₀", "note": "5 of 6 places gave a value. In 2 of 6 places it took a host atom's site.", "r²SCAN": 0.77, "PBEsol": 0.76, "RPBE": 0.69}, {"member": "amorphous Ru₅₀Zr₅₀", "note": "In 3 of 6 places it took a host atom's site.", "r²SCAN": 1.42, "PBEsol": 1.46, "RPBE": 1.38}, {"member": "amorphous Ru₇₀Ta₃₀", "note": "In 2 of 6 places it took a host atom's site. Its record has doubts on 2 of 6 places.", "PBEsol": 1.9, "RPBE": 1.66}, {"member": "amorphous Ru₇₂B₂₈", "note": "In 1 of 6 places it took a host atom's site. Its record has doubts on 1 of 6 places.", "r²SCAN": 1.7, "RPBE": 1.62}, {"member": "amorphous Ru₈₀P₂₀", "note": "In 3 of 6 places it took a host atom's site. Its record has doubts on 1 of 6 places.", "r²SCAN": 2.01, "RPBE": 1.9}, {"member": "amorphous TaC", "note": "Its record has doubts on 2 of 6 places.", "PBEsol": 2.21, "RPBE": 2.0}, {"member": "amorphous TaN", "note": "Its record has doubts on 2 of 6 places.", "r²SCAN": 2.06, "PBEsol": 2.05, "RPBE": 1.93}, {"member": "amorphous Ta₂N", "note": "In 2 of 6 places it took a host atom's site. Its record has doubts on 2 of 6 places.", "r²SCAN": 2.33, "PBEsol": 2.27, "RPBE": 2.18}, {"member": "amorphous Ta₃₆Si₁₄N₅₀", "note": "Its record has doubts on 3 of 6 places.", "PBEsol": 1.92, "RPBE": 1.85}, {"member": "amorphous Ta₃₉Al₁₄N₄₇", "note": "Its record has doubts on 1 of 6 places.", "r²SCAN": 1.82, "PBEsol": 1.73, "RPBE": 1.51}, {"member": "amorphous Ta₄N", "note": "In 1 of 6 places it took a host atom's site.", "PBEsol": 2.0, "RPBE": 1.92}, {"member": "amorphous Ta₄N₅", "note": "Its record has doubts on 2 of 6 places.", "r²SCAN": 1.8, "PBEsol": 1.74, "RPBE": 1.67}, {"member": "amorphous Ta₅₀C₂₅N₂₅", "note": "Its record has doubts on 3 of 6 places.", "r²SCAN": 1.8, "PBEsol": 1.79, "RPBE": 1.59}, {"member": "amorphous Ta₅₀N₃₂O₁₈", "note": "Its record has doubts on 3 of 6 places.", "r²SCAN": 2.97, "PBEsol": 2.94, "RPBE": 2.71}, {"member": "amorphous Ta₅₀Si₂₀N₃₀", "note": "In 1 of 6 places it took a host atom's site. Its record has doubts on 1 of 6 places.", "r²SCAN": 1.62, "PBEsol": 1.52, "RPBE": 1.44}, {"member": "amorphous Ta₇₅Si₂₅", "note": "In 4 of 6 places it took a host atom's site.", "r²SCAN": 1.04, "PBEsol": 1.06, "RPBE": 1.02}, {"member": "amorphous TiB₂", "note": "In 1 of 6 places it took a host atom's site. Its record has doubts on 3 of 6 places.", "r²SCAN": 3.65, "PBEsol": 3.82, "RPBE": 3.53}, {"member": "amorphous TiN", "note": "Its record has doubts on 3 of 4 places.", "r²SCAN": 1.67, "PBEsol": 1.72, "RPBE": 1.56}, {"member": "amorphous TiSi", "note": "In 3 of 6 places it took a host atom's site.", "r²SCAN": 1.6, "PBEsol": 1.53, "RPBE": 1.46}, {"member": "amorphous Ti₃₅Al₁₅N₅₀", "note": "In 1 of 6 places it took a host atom's site. Its record has doubts on 1 of 6 places.", "r²SCAN": 1.7, "PBEsol": 1.52, "RPBE": 1.5}, {"member": "amorphous Ti₃₅Si₂₂N₄₃"}, {"member": "amorphous Ti₃₇Al₂₇C₃₆", "note": "In 4 of 6 places it took a host atom's site. Its record has doubts on 1 of 6 places.", "r²SCAN": 1.18, "PBEsol": 1.08, "RPBE": 1.08}, {"member": "amorphous Ti₃₈B₂₅N₃₇", "note": "Its record has doubts on 2 of 6 places.", "r²SCAN": 2.01, "PBEsol": 1.97, "RPBE": 1.88}, {"member": "amorphous Ti₄₂C₁₇N₄₁", "r²SCAN": 1.0, "PBEsol": 0.93, "RPBE": 0.86}, {"member": "amorphous Ti₄₂Si₈N₅₀", "note": "Its record has doubts on 1 of 6 places.", "r²SCAN": 1.81, "PBEsol": 1.71, "RPBE": 1.63}, {"member": "amorphous Ti₄₇N₃₃O₂₀", "note": "Its record has doubts on 1 of 6 places.", "r²SCAN": 1.15, "RPBE": 0.96}, {"member": "amorphous Ti₆₀Ni₄₀"}, {"member": "amorphous VN"}, {"member": "amorphous WN", "note": "Its record has doubts on 1 of 6 places.", "PBEsol": 1.93, "RPBE": 1.84}, {"member": "amorphous WSi₂", "note": "In 3 of 6 places it took a host atom's site. Its record has doubts on 2 of 6 places.", "r²SCAN": 1.73, "PBEsol": 1.62, "RPBE": 1.56}, {"member": "amorphous W₂C", "note": "In 2 of 6 places it took a host atom's site. Its record has doubts on 2 of 6 places.", "PBEsol": 2.16, "RPBE": 1.95}, {"member": "amorphous W₂N", "note": "Its record has doubts on 2 of 6 places.", "PBEsol": 2.22, "RPBE": 2.0}, {"member": "amorphous W₃₆Si₁₄N₅₀", "note": "Its record has doubts on 2 of 6 places.", "r²SCAN": 2.34, "PBEsol": 2.23, "RPBE": 2.08}, {"member": "amorphous W₃₉Si₂₃N₃₈", "note": "Its record has doubts on 1 of 6 places.", "r²SCAN": 2.38, "PBEsol": 2.35, "RPBE": 2.19}, {"member": "amorphous W₄N", "note": "Its record has doubts on 1 of 6 places.", "r²SCAN": 2.3, "PBEsol": 2.32, "RPBE": 2.11}, {"member": "amorphous W₅₀Si₂₀N₃₀", "note": "In 1 of 6 places it took a host atom's site. Its record has doubts on 1 of 6 places.", "r²SCAN": 2.06, "PBEsol": 2.01, "RPBE": 1.92}, {"member": "amorphous W₆₄B₂₀N₁₆", "r²SCAN": 1.54, "PBEsol": 1.59, "RPBE": 1.51}, {"member": "amorphous ZrB₂", "note": "In 2 of 6 places it took a host atom's site.", "r²SCAN": 2.73, "PBEsol": 2.81, "RPBE": 2.62}, {"member": "amorphous Zr₄₁Si₁₁N₄₈", "note": "Its record has doubts on 1 of 6 places.", "r²SCAN": 1.57, "PBEsol": 1.59, "RPBE": 1.38}]}, {"quantity": "the mean energy at that hop's top, against the guest's element, in eV", "methods_and_checks": [{"for": ["amorphous Co₂₀Fe₆₀B₂₀", "amorphous Co₆₉W₁₄P₁₇", "amorphous Ni₈₀P₂₀", "amorphous Pd₈₀Si₂₀", "amorphous Ru₇₂B₂₈", "amorphous Ru₈₀P₂₀"], "about": "Plane-wave PAW DFT, on paths that a learned potential proposed, in cells of 100 to 120 atoms that learned potentials quenched. The other methods are single points on them, and PBEsol's and RPBE's are scaled to their own volumes. This missed its check. In 16 scored cases in Pd–Cu–Si and Fe–Ni–B glasses, the main method's mean barrier was on average 58% from the measured activation energy of diffusion (as tabulated by Faupel et al., Rev. Mod. Phys., 2003), and too low in all, where our mark was 25%. So these single hops' barriers and rates shouldn't be taken for those of long-range diffusion. Changes between guests in one glass were off by a mean of 0.84 eV, or 95% of their measured size, and 29 of the 45 over 0.3 eV had the right sign. No solution energy was checked. Sites differ, so in nitrides and carbides a case's mean solution energy has a standard error of about 0.24 eV (34% of its typical size), and its mean barrier one of 0.23 eV (18%). In other hosts those are 0.16 eV (26%) and 0.18 eV (16%)."}, {"for": ["amorphous Co₅₀Ta₅₀", "amorphous Co₅₀Ti₅₀", "amorphous Co₅₀Zr₅₀", "amorphous Co₅₅W₄₅", "amorphous Cu₅₀Ta₅₀", "amorphous Cu₅₀Zr₅₀", "amorphous Ir₄₅Ta₅₅", "amorphous Ni₅₀Ta₅₀", "amorphous Ni₅₀Zr₅₀", "amorphous Ni₅₅W₄₅", "amorphous Ni₆₀Nb₄₀", "amorphous Ru₅₀Ta₅₀", "amorphous Ru₅₀Ti₅₀", "amorphous Ru₅₀Zr₅₀", "amorphous Ru₇₀Ta₃₀", "amorphous Ti₆₀Ni₄₀"], "about": "Plane-wave PAW DFT, on paths that a learned potential proposed, in cells of 100 to 120 atoms that learned potentials quenched. The other methods are single points on them, and PBEsol's and RPBE's are scaled to their own volumes. This missed its check. In 16 scored cases in glasses of metals alone, the main method's mean barrier was on average 48% from the measured activation energy of diffusion (Hahn et al., 1987; Dörner and Mehrer, 1991; Sharma et al., 1994; Faupel et al., 2003; Rigoni et al., 2024), and too low in all, where our mark was 20%. So these single hops' barriers and rates shouldn't be taken for those of long-range diffusion. Changes between guests in one glass were off by a mean of 0.18 eV, or 65% of their measured size, and 8 of the 8 over 0.3 eV had the right sign. Ag's mean barrier in CuZr was 32% over a doubtful measurement that we had set aside beforehand. No solution energy was checked. Sites differ, so in nitrides and carbides a case's mean solution energy has a standard error of about 0.24 eV (34% of its typical size), and its mean barrier one of 0.23 eV (18%). In other hosts those are 0.16 eV (26%) and 0.18 eV (16%)."}, {"for": ["amorphous Hf₄₁Si₁₁N₄₈", "amorphous MoN", "amorphous Mo₂C", "amorphous Mo₃₆Si₁₈N₄₆", "amorphous NbN", "amorphous Ru₃₇Ta₃₇N₂₆", "amorphous Ru₄₆W₂₈N₂₆", "amorphous TaC", "amorphous TaN", "amorphous Ta₂N", "amorphous Ta₃₆Si₁₄N₅₀", "amorphous Ta₃₉Al₁₄N₄₇", "amorphous Ta₄N", "amorphous Ta₄N₅", "amorphous Ta₅₀C₂₅N₂₅", "amorphous Ta₅₀N₃₂O₁₈", "amorphous Ta₅₀Si₂₀N₃₀", "amorphous Ta₇₅Si₂₅", "amorphous TiB₂", "amorphous TiN", "amorphous TiSi", "amorphous Ti₃₅Al₁₅N₅₀", "amorphous Ti₃₅Si₂₂N₄₃", "amorphous Ti₃₇Al₂₇C₃₆", "amorphous Ti₃₈B₂₅N₃₇", "amorphous Ti₄₂C₁₇N₄₁", "amorphous Ti₄₂Si₈N₅₀", "amorphous Ti₄₇N₃₃O₂₀", "amorphous VN", "amorphous WN", "amorphous WSi₂", "amorphous W₂C", "amorphous W₂N", "amorphous W₃₆Si₁₄N₅₀", "amorphous W₃₉Si₂₃N₃₈", "amorphous W₄N", "amorphous W₅₀Si₂₀N₃₀", "amorphous W₆₄B₂₀N₁₆", "amorphous ZrB₂", "amorphous Zr₄₁Si₁₁N₄₈"], "about": "Plane-wave PAW DFT, on paths that a learned potential proposed, in cells of 100 to 120 atoms that learned potentials quenched. The other methods are single points on them, and PBEsol's and RPBE's are scaled to their own volumes. This missed its check. It rests on three loose measurements of Cu's activation energy, with a mark of 25% on average. The last probably includes the energy of solution, and our mean top over the element is 58% under it. We found no value that we could use for amorphous Ta–N, Ta–Si–N, Ti–Si–N, W–N or a carbide. In 32 scored cases in metallic glasses the same barrier was on average 53% off, and too low in all. So these single hops' barriers and rates shouldn't be taken for those of long-range diffusion. No solution energy was checked. Sites differ, so in nitrides and carbides a case's mean solution energy has a standard error of about 0.24 eV (34% of its typical size), and its mean barrier one of 0.23 eV (18%). In other hosts those are 0.16 eV (26%) and 0.18 eV (16%)."}], "members": [{"member": "amorphous Co₂₀Fe₆₀B₂₀"}, {"member": "amorphous Co₅₀Ta₅₀"}, {"member": "amorphous Co₅₀Ti₅₀"}, {"member": "amorphous Co₅₀Zr₅₀"}, {"member": "amorphous Co₅₅W₄₅"}, {"member": "amorphous Co₆₉W₁₄P₁₇"}, {"member": "amorphous Cu₅₀Ta₅₀", "note": "In 5 of 6 places it took a host atom's site. Its record has doubts on 1 of 6 places.", "r²SCAN": 3.58, "PBEsol": 3.67, "RPBE": 3.39}, {"member": "amorphous Cu₅₀Zr₅₀", "note": "In 3 of 6 places it took a host atom's site.", "r²SCAN": 3.01, "PBEsol": 3.09, "RPBE": 2.88}, {"member": "amorphous Hf₄₁Si₁₁N₄₈", "note": "Its record has doubts on 2 of 6 places.", "r²SCAN": 1.6, "PBEsol": 1.34, "RPBE": 1.74}, {"member": "amorphous Ir₄₅Ta₅₅", "note": "In 3 of 6 places it took a host atom's site.", "r²SCAN": 4.16, "PBEsol": 4.09, "RPBE": 4.11}, {"member": "amorphous MoN", "note": "In 1 of 6 places it took a host atom's site. Its record has doubts on 1 of 6 places.", "r²SCAN": 1.34, "RPBE": 1.55}, {"member": "amorphous Mo₂C", "note": "In 1 of 6 places it took a host atom's site. Its record has doubts on 2 of 6 places.", "r²SCAN": 4.88, "PBEsol": 5.06, "RPBE": 5.02}, {"member": "amorphous Mo₃₆Si₁₈N₄₆"}, {"member": "amorphous NbN", "note": "Its record has doubts on 3 of 6 places.", "r²SCAN": 2.75, "PBEsol": 2.88, "RPBE": 2.86}, {"member": "amorphous Ni₅₀Ta₅₀", "note": "In 5 of 6 places it took a host atom's site.", "r²SCAN": 4.91, "PBEsol": 4.99, "RPBE": 4.72}, {"member": "amorphous Ni₅₀Zr₅₀", "note": "In 4 of 6 places it took a host atom's site.", "r²SCAN": 3.1, "PBEsol": 3.22, "RPBE": 3.03}, {"member": "amorphous Ni₅₅W₄₅", "note": "In 6 of 6 places it took a host atom's site.", "r²SCAN": 4.6, "PBEsol": 4.75, "RPBE": 4.46}, {"member": "amorphous Ni₆₀Nb₄₀", "note": "In 5 of 6 places it took a host atom's site.", "r²SCAN": 4.71, "PBEsol": 4.87, "RPBE": 4.52}, {"member": "amorphous Ni₈₀P₂₀"}, {"member": "amorphous Pd₈₀Si₂₀", "note": "In 3 of 6 places it took a host atom's site.", "r²SCAN": 1.44, "RPBE": 1.41}, {"member": "amorphous Ru₃₇Ta₃₇N₂₆", "note": "In 1 of 6 places it took a host atom's site.", "r²SCAN": 3.47, "PBEsol": 3.48, "RPBE": 3.33}, {"member": "amorphous Ru₄₆W₂₈N₂₆", "note": "Its record has doubts on 2 of 6 places.", "r²SCAN": 2.02, "PBEsol": 2.17, "RPBE": 2.23}, {"member": "amorphous Ru₅₀Ta₅₀", "note": "In 2 of 6 places it took a host atom's site.", "r²SCAN": 4.4, "PBEsol": 4.5, "RPBE": 4.35}, {"member": "amorphous Ru₅₀Ti₅₀", "note": "5 of 6 places gave a value. In 2 of 6 places it took a host atom's site.", "r²SCAN": 3.45, "PBEsol": 3.43, "RPBE": 3.36}, {"member": "amorphous Ru₅₀Zr₅₀", "note": "In 3 of 6 places it took a host atom's site.", "r²SCAN": 3.35, "PBEsol": 3.43, "RPBE": 3.32}, {"member": "amorphous Ru₇₀Ta₃₀", "note": "In 2 of 6 places it took a host atom's site. Its record has doubts on 2 of 6 places.", "r²SCAN": 4.43, "PBEsol": 4.64, "RPBE": 4.38}, {"member": "amorphous Ru₇₂B₂₈", "note": "In 1 of 6 places it took a host atom's site. Its record has doubts on 1 of 6 places.", "r²SCAN": 4.32, "PBEsol": 4.72, "RPBE": 4.41}, {"member": "amorphous Ru₈₀P₂₀", "note": "In 3 of 6 places it took a host atom's site. Its record has doubts on 1 of 6 places.", "r²SCAN": 3.92, "PBEsol": 4.17, "RPBE": 3.92}, {"member": "amorphous TaC", "note": "Its record has doubts on 2 of 6 places.", "r²SCAN": 2.7, "PBEsol": 2.73, "RPBE": 2.91}, {"member": "amorphous TaN", "note": "Its record has doubts on 2 of 6 places.", "PBEsol": 2.76, "RPBE": 2.92}, {"member": "amorphous Ta₂N", "note": "In 2 of 6 places it took a host atom's site. Its record has doubts on 2 of 6 places.", "r²SCAN": 3.95, "PBEsol": 4.07, "RPBE": 3.95}, {"member": "amorphous Ta₃₆Si₁₄N₅₀", "note": "Its record has doubts on 3 of 6 places.", "r²SCAN": 1.9, "PBEsol": 1.71, "RPBE": 2.03}, {"member": "amorphous Ta₃₉Al₁₄N₄₇", "note": "Its record has doubts on 1 of 6 places.", "r²SCAN": 2.75, "PBEsol": 2.61, "RPBE": 2.75}, {"member": "amorphous Ta₄N", "note": "In 1 of 6 places it took a host atom's site.", "r²SCAN": 4.56, "PBEsol": 4.54, "RPBE": 4.54}, {"member": "amorphous Ta₄N₅", "note": "Its record has doubts on 2 of 6 places.", "r²SCAN": 1.95, "PBEsol": 1.88, "RPBE": 2.17}, {"member": "amorphous Ta₅₀C₂₅N₂₅", "note": "Its record has doubts on 3 of 6 places.", "r²SCAN": 3.08, "PBEsol": 3.09, "RPBE": 3.14}, {"member": "amorphous Ta₅₀N₃₂O₁₈", "note": "Its record has doubts on 3 of 6 places.", "r²SCAN": 2.0, "PBEsol": 2.09, "RPBE": 2.21}, {"member": "amorphous Ta₅₀Si₂₀N₃₀"}, {"member": "amorphous Ta₇₅Si₂₅", "note": "In 4 of 6 places it took a host atom's site.", "r²SCAN": 5.18, "PBEsol": 5.21, "RPBE": 5.13}, {"member": "amorphous TiB₂", "note": "In 1 of 6 places it took a host atom's site. Its record has doubts on 3 of 6 places.", "r²SCAN": 4.84, "PBEsol": 5.06, "RPBE": 4.96}, {"member": "amorphous TiN", "note": "Its record has doubts on 3 of 4 places.", "r²SCAN": 2.72, "PBEsol": 2.7, "RPBE": 2.81}, {"member": "amorphous TiSi", "note": "In 3 of 6 places it took a host atom's site.", "r²SCAN": 3.38, "PBEsol": 3.55, "RPBE": 3.37}, {"member": "amorphous Ti₃₅Al₁₅N₅₀", "note": "In 1 of 6 places it took a host atom's site. Its record has doubts on 1 of 6 places.", "r²SCAN": 2.13, "PBEsol": 1.88, "RPBE": 2.22}, {"member": "amorphous Ti₃₅Si₂₂N₄₃"}, {"member": "amorphous Ti₃₇Al₂₇C₃₆", "note": "In 4 of 6 places it took a host atom's site. Its record has doubts on 1 of 6 places.", "r²SCAN": 2.8, "PBEsol": 2.76, "RPBE": 2.82}, {"member": "amorphous Ti₃₈B₂₅N₃₇", "note": "Its record has doubts on 2 of 6 places.", "r²SCAN": 2.46, "PBEsol": 2.48, "RPBE": 2.53}, {"member": "amorphous Ti₄₂C₁₇N₄₁", "r²SCAN": 0.76, "PBEsol": 0.68, "RPBE": 1.02}, {"member": "amorphous Ti₄₂Si₈N₅₀", "note": "Its record has doubts on 1 of 6 places.", "r²SCAN": 1.57, "PBEsol": 1.36, "RPBE": 1.67}, {"member": "amorphous Ti₄₇N₃₃O₂₀", "note": "Its record has doubts on 1 of 6 places.", "r²SCAN": 1.61, "PBEsol": 1.63, "RPBE": 1.78}, {"member": "amorphous Ti₆₀Ni₄₀"}, {"member": "amorphous VN"}, {"member": "amorphous WN", "note": "Its record has doubts on 1 of 6 places.", "PBEsol": 1.6, "RPBE": 1.93}, {"member": "amorphous WSi₂", "note": "In 3 of 6 places it took a host atom's site. Its record has doubts on 2 of 6 places.", "r²SCAN": 2.56, "PBEsol": 2.57, "RPBE": 2.58}, {"member": "amorphous W₂C", "note": "In 2 of 6 places it took a host atom's site. Its record has doubts on 2 of 6 places.", "r²SCAN": 4.47, "PBEsol": 4.73, "RPBE": 4.63}, {"member": "amorphous W₂N", "note": "Its record has doubts on 2 of 6 places.", "PBEsol": 2.82, "RPBE": 2.83}, {"member": "amorphous W₃₆Si₁₄N₅₀", "note": "Its record has doubts on 2 of 6 places.", "PBEsol": 1.23, "RPBE": 1.41}, {"member": "amorphous W₃₉Si₂₃N₃₈", "note": "Its record has doubts on 1 of 6 places.", "r²SCAN": 1.99, "PBEsol": 1.91}, {"member": "amorphous W₄N", "note": "Its record has doubts on 1 of 6 places.", "r²SCAN": 4.93, "PBEsol": 4.99, "RPBE": 4.93}, {"member": "amorphous W₅₀Si₂₀N₃₀", "note": "In 1 of 6 places it took a host atom's site. Its record has doubts on 1 of 6 places.", "r²SCAN": 2.48, "PBEsol": 2.55, "RPBE": 2.66}, {"member": "amorphous W₆₄B₂₀N₁₆", "r²SCAN": 4.09, "PBEsol": 4.27, "RPBE": 4.3}, {"member": "amorphous ZrB₂", "note": "In 2 of 6 places it took a host atom's site.", "r²SCAN": 4.8, "PBEsol": 5.06, "RPBE": 4.89}, {"member": "amorphous Zr₄₁Si₁₁N₄₈", "note": "Its record has doubts on 1 of 6 places.", "r²SCAN": 1.86, "PBEsol": 1.79, "RPBE": 1.92}]}]}